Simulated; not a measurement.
{"formula": "Y2Co2O7", "space_group": "R-3", "property": "magnetic ordering temperature, exchange couplings and magnons", "method": {"name": "r²SCAN+U (U = 2.3 eV on Co) fit to collinear orders' energies, with a classical Monte Carlo", "program": "The DFT code and UppASD 6.0.2", "known_error": "On oxides and fluorides with a U it was mostly too low, and came within a quarter of the measured ordering temperature for 7 of 9 in our first test but only 1 of 11 in a second, where it gave 0.1 to 2 times the measured one, and it was far too high for a ferromagnetic iodide."}, "notes": ["These values belong to the calculated collinear order, which may well not be the real one, and another order would have others.", "The couplings are from the energies of collinear orders, with the relaxed crystal held. 23 runs were made, in cells of up to 44 atoms. The k-meshes have 36 to 108 points.", "The model leaves out anisotropy, which can hold a collinear order against a small gain.", "The Curie–Weiss temperature is much rougher than an ordering temperature, and can have the wrong sign where couplings compete.", "A coupling's neighbours are the number of such pairs that an atom of its first site has, on average.", "With the same couplings, quantum spins S would have mean-field and Curie–Weiss temperatures (S + 1)/S times as large as these classical ones.", "With a U the couplings and magnons may still be too strong. Classical spins order too low, which can hide that in the temperature.", "An element's sites are numbered as they come in the structure.", "The remaining notes are on the crystal's structure and ground state.", "In our tests on oxides, the gap in r²SCAN with a U missed measured ones by 0.5 eV on average, and was about as often too wide as too narrow.", "r²SCAN+U can choose the wrong magnetic order, or give one to a crystal that really has none.", "With a U, an order of the d orbitals can distort a crystal far more than it really does."], "caution": "Some of these results are doubtful; see the notes after them.", "structure": {"cell": {"a": 6.96, "c": 16.989}, "sites": [["Y", "3a", 0, 0, 0], ["Y", "9d", 0.5, 0, 0.5], ["Co", "3b", 0, 0, 0.5], ["Co", "9e", 0.5, 0, 0], ["O", "6c", 0, 0, 0.1253], ["O", "18f", 0.0629, 0.5285, 0.359], ["O", "18f", 0.0632, 0.5331, 0.1092]], "relaxed_in": "r²SCAN+U (U = 2.3 eV on Co)", "starting_structure": "a calculated one from the Materials Project"}, "values": {"curie_temperature_K": null, "mean_field_temperature_K": null, "curie_weiss_temperature_K": -82, "model_keeps_the_order": false, "magnon_bandwidth_meV": null, "mean_spins_with_what_they_induce_μB": {"Co2": 1.0, "Co1": 1.0}, "chief_couplings": [{"pair": "Co2–Co1", "distance_Å": 3.47, "neighbours": 2, "spins": "67% opposed", "J_meV": -2.33}, {"pair": "Co2–Co1", "distance_Å": 6.02, "neighbours": 2, "spins": "67% opposed", "J_meV": -0.93}, {"pair": "Co2–Co2", "distance_Å": 3.48, "neighbours": 4, "spins": "67% opposed", "J_meV": -3.28}, {"pair": "Co2–Co2", "distance_Å": 6.01, "neighbours": 4, "spins": "67% opposed", "J_meV": -0.23}, {"pair": "Co2–Co2", "distance_Å": 6.94, "neighbours": 1.33, "spins": "parallel", "J_meV": -0.46}, {"pair": "Co2–Co2", "distance_Å": 6.96, "neighbours": 2, "spins": "parallel", "J_meV": -0.6}, {"pair": "Co2–Co2", "distance_Å": 6.96, "neighbours": 2, "spins": "parallel", "J_meV": 0.52}, {"pair": "Co2–Co2", "distance_Å": 6.96, "neighbours": 0.667, "spins": "parallel", "J_meV": -0.46}]}, "ground_state": {"method": "r²SCAN+U", "program": "dft", "energy_above_hull_meV_per_atom": 56, "magnetic_order": "ferrimagnetic"}, "notes_on_the_results": {"notes": ["Some of its fitted couplings may be false, so none of these values can be relied on.", "They are fitted to E = −Σ J e·e over pairs of unit vectors, so a positive J favours parallel spins. There are 14 couplings, out to 7.0 Å, which take in those of longer bonds. Of the couplings, 7 are too small to tell from none, and taken as none. The fit misses the energies by 0.20 meV per spin, where those energies span 14 meV per spin. With only 7 of the couplings it misses by 0.24, so the others may be standing in for something else, and the results are rough.", "All of one atom's couplings add up to: Co2 +5.79, Co1 +6.53 meV. In such a sum each counts as positive where it favours this order. In the model, parallel spins lie 14 meV per spin above this order, with the structure held.", "Cooled in UppASD, the model ends in a spiral or canted state, 1.0 meV per spin below this order. That gain is 25.8% of the cooled state's energy. In that state the Co2–Co1 pairs at 3.47 Å that are opposed in this order have a mean cosine of −0.16, and the Co2–Co2 pairs at 3.48 Å that are parallel in this order have a mean cosine of −0.50.", "In a classical Monte Carlo (UppASD) the cooled state orders at 9.5 K, against 32 K in mean field. Since that state isn't the collinear order that was calculated, neither of its temperatures is given as a value.", "The fit has strong couplings of opposite signs at about 7.0 Å. They may stand in for a longer bond that it lacks, in which case its ordering temperature and magnons may be far off.", "The remaining notes are on the crystal's structure and ground state.", "The crystal's structure is within 0.1 Å of space group Fd-3m.", "The crystal's relaxation began in space group Fd-3m with 22 atoms in the primitive cell, and didn't keep that symmetry.", "Its opposed Co moments are equal, as in an antiferromagnet, and it counts as ferrimagnetic only because no symmetry relates their sites."]}, "run_times": {"this_property": ["r²SCAN+U single point, 23 runs (spin-polarised): from 22 s (22 atoms, 108 k-points) to 3.8 min (44 atoms, 60 k-points) on 16 vCPUs, summing to 33 min.", "UppASD, classical Heisenberg Monte Carlo temperature scan with the model's ground state (4 spins and 33 couplings per cell, supercells of some thousands of spins): 39 s on 16 vCPUs (AMD EPYC).", "Together these used 8.9 vCPU-hours."]}}